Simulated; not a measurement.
{"formula": "SrCa3Ni", "space_group": "Pmn2_1", "property": "relaxed structure and formation energy", "method": {"name": "r²SCAN+rVV10", "program": "dft", "known_error": "On layered crystals in our tests, it missed measured formation enthalpies by 0.08 eV per atom and volumes by 1.9% on average. Its competing phases and elements may have used any of our builds. Put on one zero, their energies agreed within 0.13 meV per atom in nine of ten, but about one magnetic run in fifty ended in another state."}, "notes": ["A learned potential took the relaxation's first steps, and DFT finished it. No distortion of lower symmetry was looked for, except any that an order of spins or orbitals brings, so the crystal may be unstable against one.", "The hull is built from a list of measured and predicted phases of these elements, in the same method. Most of those were relaxed by a learned potential and then loosely by DFT, which in a few left the potential's cell as it was.", "In our tests the cohesive energies of 22 transition metals missed by 0.4 eV per atom on average, and a compound carries its elements' errors in proportion.", "The states at the Fermi level are averaged over about 0.1 eV.", "A label such as Ca1 counts that element's sites, in the structure's order."], "caution": "Some of these results are doubtful; see the notes after them.", "structure": {"cell": {"a": 7.962, "b": 6.959, "c": 6.614}, "sites": [["Sr", "2a", 0, 0.1638, 0], ["Ca", "2a", 0, 0.8215, 0.487], ["Ca", "4b", 0.249, 0.3454, 0.4923], ["Ni", "2a", 0, 0.5077, 0.2454]], "relaxed_in": "r²SCAN+rVV10", "before_relaxation": {"source": "a calculated one from the Alexandria database", "space_group": "Pmn2_1", "cell": {"a": 7.995, "b": 6.969, "c": 6.64}, "sites": [["Sr", "2a", 0, 0.1629, 0], ["Ca", "2a", 0, 0.8221, 0.49], ["Ca", "4b", 0.2488, 0.3443, 0.4933], ["Ni", "2a", 0, 0.5077, 0.2462]]}}, "values": {"formation_energy_eV_per_atom": 0.017, "energy_above_hull_meV_per_atom": 55, "cohesive_energy_eV_per_atom": 2.68, "band_gap_eV": 0.0, "states_at_fermi_level_per_eV_per_atom": 0.59, "unenhanced_sommerfeld_coefficient_mJ_per_K2_per_mol_of_atoms": 1.4, "density_g_per_cm3": 2.42, "volume_Å3_per_atom": 36.65, "magnetic_order": "none", "dimensions_of_bonding": 2, "is_polar": true, "nearest_neighbours_Å": {"Ca–Ni": 2.71, "Sr–Ni": 2.89}, "neighbours": {"Sr": "1 Ni at 2.89 Å", "Ca1": "1 Ni at 2.71 Å", "Ca2": "2 Ni at 2.80 and 2.81 Å (135° apart)", "Ni": "5 Ca (1 at 2.71, 2 at 2.80 and 2 at 2.81 Å) and 1 Sr at 2.89 Å"}, "shortest_distances_of_other_pairs_Å": {"Ca–Ca": 3.86, "Sr–Ca": 3.96}, "lowest_mixture_of_other_formulas": [{"formula": "Ca3Ni2", "space_group": "C2/m", "share_of_atoms": 0.5, "formation_energy_eV_per_atom": -0.078, "structure_is_from": "our own calculations"}, {"formula": "Ca", "share_of_atoms": 0.3}, {"formula": "Sr", "share_of_atoms": 0.2}], "energy_above_that_mixture_meV_per_atom": 55}, "notes_on_the_results": {"notes": ["The strongest bonds, judged by their lengths, form layers, and the shortest contact between those is Sr–Ca at 4.01 Å.", "The formation energy is relative to fcc Sr (ferromagnetic in r²SCAN+rVV10, unlike the real metal; the moments lower that metal by about 8 meV per Sr atom), fcc Ca and ferromagnetic fcc Ni.", "Another structure of this formula, one from Alexandria in space group P-1, lies 12 meV per atom below the crystal. That structure has a formation energy of 0.004 eV per atom and 35.7 Å³ per atom, and is listed with 10 atoms in its primitive cell. On its own mesh of k-points, that structure's gap is zero in r²SCAN+rVV10.", "No lower state came from starting with parallel spins.", "The Sr–Ca contact of 4.01 Å isn't counted as a bond, but is at most 5% longer than the mean of the bonds in the metals Sr and Ca, so the crystal's bonding may well be three-dimensional after all."]}, "run_times": {"relaxation_and_ground_state": ["The learned potential PET-OMat, first guess at the structure, which DFT may not use (10 atoms): 7 s on 4 vCPUs (AMD EPYC).", "r²SCAN+rVV10 single point, 2 runs (10 atoms): 13 s (96 k-points, light settings) and 1.9 min (36 k-points, spin-polarised) on 4 vCPUs.", "r²SCAN+rVV10 single point, 2 runs (10 atoms, 96 k-points, spin-polarised, light settings): 14 to 35 s each on 16 vCPUs.", "r²SCAN+rVV10 relaxation, 2 runs (10 atoms): 12 s (120 k-points, 5 steps) and 18 s (240 k-points, 3 steps) on 16 vCPUs.", "r²SCAN+rVV10 single point with band energies (10 atoms, 120 k-points, bands at 138 k-points): 11 s on 16 vCPUs (AMD EPYC).", "Together these used 33 vCPU-minutes."]}}